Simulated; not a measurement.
{"formula": "Ba2SrSb2", "space_group": "P-3m1", "property": "relaxed structure and formation energy", "method": {"name": "r²SCAN+rVV10", "program": "dft"}, "notes": ["A learned potential took the relaxation's first steps, and DFT finished it. No distortion of lower symmetry was looked for, except any that an order of spins or orbitals brings, so the crystal may be unstable against one.", "The values with spin–orbit coupling rest on a further run, with no atom moved. All the others leave it out.", "The hull is built from a list of measured and predicted phases of these elements, in the same method. Most of those were relaxed by a learned potential and then loosely by DFT, which in a few left the potential's cell as it was.", "The formation energy is relative to bcc Ba, fcc Sr (ferromagnetic in r²SCAN+rVV10, unlike the real metal; the moments lower that metal by about 8 meV per Sr atom) and rhombohedral Sb."], "caution": "Some of these results are doubtful; see the notes after them.", "values": {"formation_energy_eV_per_atom": -1.23, "energy_above_hull_meV_per_atom": 55, "cohesive_energy_eV_per_atom": 3.63, "band_gap_eV": 0.49, "gap_is_direct": false, "least_direct_gap_eV": 0.98, "density_g_per_cm3": 4.76, "volume_Å3_per_atom": 42.25, "magnetic_order": "none", "formation_energy_with_spin_orbit_eV_per_atom": -1.233, "band_gap_with_spin_orbit_eV": 0.47, "least_direct_gap_with_spin_orbit_eV": 0.94, "dimensions_of_bonding": 3, "is_polar": false, "nearest_neighbours_Å": {"Ba–Sb": 3.41, "Sr–Sb": 3.65}, "neighbours": {"Ba": "5 Sb (3 at 3.41, 1 at 3.61 and 1 at 3.72 Å), 3 Sr at 4.01 Å and 3 Ba at 4.40 Å", "Sr": "6 Sb at 3.65 Å and 6 Ba at 4.01 Å", "Sb": "5 Ba (3 at 3.41, 1 at 3.61 and 1 at 3.72 Å) and 3 Sr at 3.65 Å"}, "lowest_mixture_of_other_formulas": [{"formula": "Ba3Sb2", "space_group": "Pnma", "share_of_atoms": 0.667, "formation_energy_eV_per_atom": -1.299, "structure_is_from": "our own calculations"}, {"formula": "Sr3Sb2", "space_group": "Pnma", "share_of_atoms": 0.333, "formation_energy_eV_per_atom": -1.257, "structure_is_by_analogy": true}], "energy_above_that_mixture_meV_per_atom": 55}, "structure": {"cell": {"a": 5.769, "c": 7.328}, "sites": [["Ba", "2d", "1/3", "2/3", 0.3037], ["Sr", "1a", 0, 0, 0], ["Sb", "2d", "1/3", "2/3", 0.796]], "relaxed_in": "r²SCAN+rVV10", "before_relaxation": {"source": "a guess, made by putting other elements into another crystal's structure, and relaxing or resizing it with learned potentials", "space_group": "P-3m1", "cell": {"a": 5.765, "c": 7.426}, "sites": [["Ba", "2d", "1/3", "2/3", 0.3028], ["Sr", "1a", 0, 0, 0], ["Sb", "2d", "1/3", "2/3", 0.7948]]}}, "notes_on_the_results": {"notes": ["With a gap as narrow as this crystal's, r²SCAN+rVV10 can put the wrong valley lowest, as it does in Ge.", "Another structure of this formula, one from Alexandria in space group P2_1/c, lies 4 meV per atom below the crystal, which counts as a tie, and its volume is about 3% larger.", "The relaxed crystal is itself among the listed phases, one built by analogy with a form of SrMg₂Sb₂.", "No moments survive from a start with parallel spins.", "The band gap is indirect, from Γ to K. The least direct gap lies at Γ.", "In r²SCAN+rVV10, a gap as narrow as this crystal's is often half the real one, or less."], "on_the_method": {"known_error": "On compounds with a large volume per atom in our tests, it missed measured formation enthalpies by 0.06 eV per atom and volumes by 1.7% on average. Its competing phases and elements may have used any of our builds. Put on one zero, their energies agreed within 0.13 meV per atom in nine of ten, but about one magnetic run in fifty ended in another state."}}, "run_times": {"relaxation_and_ground_state": ["The learned potential PET-MAD, first guess at the structure, which DFT may not use (5 atoms): 15 s on 4 vCPUs (AMD EPYC).", "r²SCAN+rVV10 single point, 2 runs (5 atoms): 4 s (48 k-points, spin-polarised) and 6 s (72 k-points) on 4 vCPUs (AMD EPYC).", "r²SCAN+rVV10 relaxation (5 atoms, 100 k-points, 6 steps): 20 s on 4 vCPUs (AMD EPYC).", "r²SCAN+rVV10 relaxation (5 atoms, 240 k-points, 2 steps): 5 s on 16 vCPUs (AMD EPYC).", "r²SCAN+rVV10 single point with band energies, 3 runs (5 atoms, 144 k-points): from 5 s (bands at 11 k-points) to 12 s (bands at 105 k-points) on 4 vCPUs (AMD EPYC), summing to 24 s.", "r²SCAN+rVV10+SOC single point with band energies (5 atoms, 72 k-points, bands at 10 k-points): 10 s on 4 vCPUs (AMD EPYC).", "Together these used 6.6 vCPU-minutes."]}}